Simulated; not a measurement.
{"material": "amorphous SiO₂/largely crystalline HfO₂ with an oxide layer of 75% Ce and 25% Dy", "family": "dipole layers between amorphous silica and largely crystalline hafnia", "design": {"dopant": "Ce", "codopant": "Dy", "share": 25}, "added_cations_1e14_per_cm2": {"Ce": 5.44, "Dy": 1.81}, "method": "Learned potentials made this structure. NEP89 quenched the two films, and PET-MAD relaxed them, and then, with every mass set to 25 u, melted the middle of the stack at 5000 K, held it at 3200 K for 4.5 ps, cooled it to 1400 K in 9 ps and then to 100 K, and relaxed it. r²SCAN in our DFT code at 500 eV (PAW, Γ point, dipole correction) then relaxed it for up to 12 steps, towards 0.12 eV/Å. Atoms tagged 0 stayed where the potentials put them, and those tagged 2 moved as one body. The undoped stacks' and crystalline oxides' values were calculated beforehand in our DFT code, with the same PAW files. A threshold shift is the vacuum step of a blank, which is the same stack with a layer of HfO₂, less this stack's. The learned potential is poor for open 4f shells, so it melted Y in place of Dy, and only the DFT relaxation tells the two apart. There Dy is trivalent, with its 4f electrons held in the core, so their levels are left out of the gap.", "check_against_measurements": "This method missed its check: for six elements, differences between mean shifts were 0.32 V off, where 0.25 was allowed and predicting no change gives 0.44. That supports a large change's direction, and not its size. The other quantities are unchecked. No measured shift was compared for Ce. Measured with Dy alone, in other stacks: about −0.25 V from a 1 nm cap, of which an unknown share reached the interface (Van Elshocht et al., Journal of Vacuum Science and Technology B 27, 209, 2009).", "limits": "There is no silicon channel, gate metal or fixed charge, and the layer was put at the interface by hand. The potentials have no explicit long-range electrostatics. PET-MAD's energies favour large dipoles more than r²SCAN's do, so it probably exaggerates differences between layers. The slab's free faces can set its gap. The melt's height is fixed by an assumed volume for each oxide, which the added thickness mostly repeats.", "note": "This is one small glass. Its step scatters from glass to glass by 0.6 to 1.2 V, depending on the layer, so only the mean of many is a prediction. A state's shares are as our DFT code divides it among the atoms, and another division would give other shares.", "caution": "Some of these results are doubtful; see the notes after them.", "zero_of_the_shifts": "The blank only adds HfO₂ to HfO₂, which should shift nothing, yet its vacuum step lies 0.26 ± 0.05 V from that of the stack with no layer, for an unknown cause. So the zero of these shifts is unsure by about that much, and those from the blank were mostly more negative than the measured ones.", "threshold_shift_of_all_cells_V": {"mean": -0.391, "standard_error": 0.057, "cells": 126, "mean_from_the_stack_with_no_layer": -0.13}, "r2SCAN": {"vacuum_step_hafnia_less_silica_eV": -1.014, "slab_gap_eV": 1.333, "highest_filled_state_shares": {"O": 0.94, "Si": 0.0, "Hf": 0.04, "Ce": 0.01, "Dy": 0.0}, "lowest_empty_state_shares": {"O": 0.04, "Si": 0.0, "Hf": 0.0, "Ce": 0.96, "Dy": 0.0}, "threshold_shift_V": -0.844, "largest_force_left_eV_per_angstrom": 0.089, "dopants": {"Ce": {"effective_coordination_number": 4.63, "oxygen_bond_angstrom": 2.216, "share_of_its_oxygens_on_Si": 0.43, "share_of_its_oxygens_on_Hf": 0.43}, "Dy": {"effective_coordination_number": 6.4, "oxygen_bond_angstrom": 2.305, "share_of_its_oxygens_on_Si": 0.5, "share_of_its_oxygens_on_Hf": 0.42}}, "Si_O_Si_bridges": 41, "oxygens_on_one_Si": 14, "O_O_bonds": 0}, "structure_from_the_learned_potentials": {"cell_angstrom": [10.5, 10.5, 30.0], "elements": "O O Si O Si O O O O O Si Si O O O O O O O Si O O Si O O O O O Si O O O O Si O Si O Si O O Si O O O Si O O O Si O Si Si Si Si Si O O O O O O O O O Si Si Si Si O Si O Si Hf O O O Hf Hf O O O O O O Hf Hf O O O O O O O O O O O O O O O Hf Hf O O Hf Hf O O Hf Hf O O O Hf O O Hf Hf Hf O Hf O O O O O Hf O O Hf Hf O Hf O O O O Hf Hf O O Hf Hf Ce O Dy Ce O O Ce Ce O O O O O O O Dy O O Ce O O Ce O", "tags": "00010011011110000011101100110101000001010110010010111111110011111000000011221221212122212111122122222211211112222122112211212112221121111212111211111111111111111111111", "positions_angstrom": [[3.497, 2.172, 6.493], [4.709, 10.22, 8.82], [0.591, 2.062, 8.855], [7.411, 2.545, 9.334], [2.102, 1.363, 6.503], [1.678, 7.81, 5.395], [0.968, 2.067, 10.419], [5.232, 8.452, 14.755], [9.574, 1.588, 8.511], [8.654, 0.67, 10.802], [7.03, 3.981, 9.874], [9.585, 5.093, 11.568], [1.713, 5.494, 14.963], [1.025, 2.388, 5.838], [9.637, 4.157, 6.586], [4.038, 8.484, 6.047], [7.383, 0.137, 8.462], [5.687, 0.768, 6.653], [6.776, 7.023, 12.522], [9.852, 4.829, 17.439], [9.898, 6.41, 10.717], [10.448, 8.305, 9.128], [4.465, 2.853, 10.181], [5.215, 8.194, 10.621], [1.365, 6.654, 7.776], [8.922, 6.267, 8.207], [7.834, 7.849, 10.098], [2.565, 8.316, 9.932], [2.509, 8.99, 6.153], [7.815, 9.954, 15.682], [2.26, 10.498, 5.628], [5.681, 3.809, 10.777], [4.19, 7.248, 8.424], [8.236, 1.189, 9.33], [9.948, 6.637, 5.86], [6.011, 10.142, 7.794], [7.526, 5.428, 6.166], [4.151, 8.584, 9.483], [5.747, 3.474, 6.568], [9.319, 2.512, 14.121], [4.978, 2.168, 7.108], [4.662, 4.672, 16.978], [8.255, 4.42, 10.842], [4.911, 2.234, 8.751], [9.001, 5.64, 6.715], [7.142, 1.511, 12.778], [5.216, 6.1, 6.528], [1.629, 1.094, 8.052], [1.773, 3.281, 11.119], [0.963, 3.523, 8.215], [6.701, 8.079, 11.323], [9.221, 7.246, 9.498], [9.077, 2.574, 15.698], [3.809, 2.032, 12.838], [9.139, 9.461, 14.792], [6.913, 9.578, 11.906], [9.968, 3.761, 18.628], [3.495, 0.662, 13.564], [6.573, 4.87, 8.621], [2.074, 9.091, 7.706], [0.093, 9.689, 15.47], [4.232, 1.704, 11.283], [2.337, 2.888, 12.621], [1.689, 2.401, 15.844], [7.978, 0.234, 12.235], [6.244, 4.941, 7.014], [4.938, 7.596, 7.056], [1.471, 7.997, 8.701], [6.199, 8.6, 7.328], [1.042, 6.544, 6.177], [1.518, 5.007, 5.893], [0.704, 3.779, 6.613], [9.672, 8.986, 20.322], [4.629, 2.544, 20.542], [6.342, 6.556, 22.79], [9.842, 4.034, 22.6], [6.331, 3.772, 20.433], [8.092, 5.441, 23.082], [8.088, 9.32, 24.535], [8.274, 0.047, 20.946], [6.342, 4.032, 22.598], [5.856, 7.679, 19.586], [2.841, 6.556, 22.791], [8.379, 5.502, 17.456], [4.591, 5.442, 23.082], [1.09, 0.194, 23.067], [8.095, 6.881, 24.602], [2.969, 2.77, 18.562], [9.841, 1.313, 22.782], [0.719, 5.689, 17.396], [4.586, 10.189, 20.931], [7.942, 5.3, 20.879], [4.6, 5.03, 20.972], [4.589, 9.321, 24.539], [4.592, 6.881, 24.605], [0.887, 2.898, 20.627], [6.339, 9.284, 22.586], [4.59, 4.067, 24.551], [9.842, 6.559, 22.78], [4.589, 1.626, 24.596], [9.842, 9.287, 22.584], [6.342, 8.031, 24.172], [4.592, 6.52, 18.348], [2.89, 0.128, 18.805], [2.841, 9.282, 22.585], [7.711, 6.769, 19.154], [9.846, 4.555, 20.486], [8.412, 2.826, 20.572], [2.89, 5.279, 18.932], [1.09, 5.442, 23.08], [9.842, 8.029, 24.167], [1.092, 4.068, 24.552], [1.091, 1.625, 24.598], [4.787, 1.166, 16.77], [2.841, 8.03, 24.172], [2.84, 1.308, 22.78], [6.18, 0.05, 18.892], [4.516, 1.425, 18.788], [9.841, 2.775, 24.18], [6.341, 2.774, 24.178], [8.94, 7.843, 14.713], [6.548, 4.32, 17.076], [8.09, 4.067, 24.554], [1.004, 8.183, 20.571], [2.84, 4.032, 22.596], [9.797, 6.462, 19.491], [6.712, 4.96, 14.973], [4.59, 0.192, 23.066], [1.086, 6.88, 24.602], [6.341, 1.309, 22.784], [9.964, 1.557, 20.499], [2.915, 3.839, 20.398], [8.091, 1.625, 24.6], [2.696, 9.453, 20.4], [0.937, 0.12, 21.015], [4.886, 2.942, 13.612], [1.221, 5.377, 20.903], [1.09, 9.32, 24.538], [1.427, 6.782, 19.161], [8.091, 0.195, 23.066], [9.642, 1.444, 16.675], [3.263, 7.77, 19.482], [6.469, 9.317, 20.483], [2.841, 2.774, 24.176], [7.053, 3.474, 13.509], [9.047, 10.168, 13.31], [2.587, 4.276, 16.847], [1.364, 0.578, 16.887], [0.958, 8.283, 17.799], [2.723, 9.716, 15.958], [7.954, 0.295, 17.713], [6.872, 7.2, 14.879], [9.285, 5.016, 13.122], [8.299, 8.765, 18.616], [8.054, 7.953, 20.907], [6.27, 5.218, 18.985], [9.933, 0.275, 18.942], [7.481, 2.716, 15.991], [6.329, 2.768, 18.522], [0.632, 3.93, 14.04], [3.057, 3.718, 10.214], [3.191, 6.902, 16.911], [1.519, 7.595, 15.914], [6.254, 6.849, 17.091], [9.867, 4.003, 16.019], [4.666, 10.401, 15.175], [0.592, 4.33, 11.529]]}, "structure_after_r2SCAN": {"cell_angstrom": [10.5, 10.5, 30.0], "elements": "O O Si O Si O O O O O Si Si O O O O O O O Si O O Si O O O O O Si O O O O Si O Si O Si O O Si O O O Si O O O Si O Si Si Si Si Si O O O O O O O O O Si Si Si Si O Si O Si Hf O O O Hf Hf O O O O O O Hf Hf O O O O O O O O O O O O O O O Hf Hf O O Hf Hf O O Hf Hf O O O Hf O O Hf Hf Hf O Hf O O O O O Hf O O Hf Hf O Hf O O O O Hf Hf O O Hf Hf Ce O Dy Ce O O Ce Ce O O O O O O O Dy O O Ce O O Ce O", "tags": "00010011011110000011101100110101000001010110010010111111110011111000000011221221212122212111122122222211211112222122112211212112221121111212111211111111111111111111111", "positions_angstrom": [[3.497, 2.172, 6.493], [4.709, 10.22, 8.82], [0.591, 2.062, 8.855], [7.405, 2.541, 9.287], [2.102, 1.363, 6.503], [1.678, 7.81, 5.395], [0.972, 2.06, 10.417], [5.355, 8.622, 14.387], [9.574, 1.588, 8.511], [8.637, 0.727, 10.809], [7.024, 3.963, 9.849], [9.563, 5.112, 11.522], [1.514, 5.65, 14.808], [1.025, 2.388, 5.838], [9.637, 4.157, 6.586], [4.038, 8.484, 6.047], [7.383, 0.137, 8.462], [5.687, 0.768, 6.653], [6.851, 7.009, 12.451], [9.591, 5.046, 17.234], [9.876, 6.43, 10.693], [10.448, 8.305, 9.128], [4.453, 2.845, 10.181], [5.206, 8.169, 10.613], [1.365, 6.654, 7.776], [8.922, 6.267, 8.207], [7.82, 7.882, 10.038], [2.563, 8.317, 9.928], [2.509, 8.99, 6.153], [7.789, 10.045, 15.592], [2.26, 10.498, 5.628], [5.689, 3.793, 10.766], [4.19, 7.248, 8.424], [8.236, 1.189, 9.33], [9.948, 6.637, 5.86], [6.011, 10.142, 7.794], [7.526, 5.428, 6.166], [4.148, 8.584, 9.483], [5.747, 3.474, 6.568], [9.142, 2.593, 14.024], [4.978, 2.168, 7.108], [4.532, 4.901, 16.746], [8.248, 4.402, 10.812], [4.911, 2.234, 8.751], [9.001, 5.64, 6.715], [7.018, 1.551, 12.723], [5.216, 6.1, 6.528], [1.629, 1.094, 8.052], [1.765, 3.287, 11.107], [0.963, 3.523, 8.215], [6.708, 8.091, 11.278], [9.209, 7.269, 9.475], [8.939, 2.683, 15.607], [3.826, 2.13, 12.861], [9.138, 9.595, 14.725], [6.889, 9.596, 11.835], [9.575, 3.996, 18.445], [3.634, 0.815, 13.704], [6.573, 4.87, 8.621], [2.074, 9.091, 7.706], [0.095, 9.957, 15.316], [4.217, 1.721, 11.308], [2.317, 2.913, 12.609], [1.567, 2.718, 15.605], [7.89, 0.294, 12.198], [6.244, 4.941, 7.014], [4.938, 7.596, 7.056], [1.471, 7.997, 8.701], [6.199, 8.6, 7.328], [1.042, 6.544, 6.177], [1.518, 5.007, 5.893], [0.704, 3.779, 6.613], [9.472, 9.191, 20.184], [4.354, 2.771, 20.418], [6.105, 6.786, 22.6], [9.605, 4.263, 22.411], [6.049, 4.031, 20.274], [7.855, 5.67, 22.893], [7.851, 9.55, 24.346], [8.004, 0.276, 20.749], [6.105, 4.261, 22.409], [5.653, 7.9, 19.408], [2.605, 6.785, 22.602], [8.139, 5.786, 17.194], [4.354, 5.671, 22.892], [0.853, 0.423, 22.878], [7.858, 7.111, 24.413], [2.723, 2.981, 18.406], [9.604, 1.542, 22.592], [0.49, 5.846, 17.244], [4.364, 10.469, 20.678], [7.692, 5.529, 20.69], [4.394, 5.274, 20.766], [4.352, 9.55, 24.35], [4.355, 7.11, 24.416], [0.628, 3.13, 20.408], [6.102, 9.514, 22.397], [4.353, 4.297, 24.362], [9.605, 6.788, 22.591], [4.353, 1.855, 24.407], [9.605, 9.516, 22.395], [6.106, 8.26, 23.983], [4.396, 6.759, 18.154], [2.582, 0.349, 18.664], [2.605, 9.511, 22.396], [7.51, 6.988, 19.015], [9.604, 4.781, 20.299], [8.167, 3.043, 20.409], [2.712, 5.494, 18.763], [0.854, 5.671, 22.891], [9.605, 8.258, 23.978], [0.855, 4.297, 24.363], [0.854, 1.854, 24.409], [4.074, 1.348, 16.648], [2.605, 8.26, 23.983], [2.604, 1.537, 22.591], [5.928, 0.213, 18.556], [4.274, 1.607, 18.713], [9.605, 3.004, 23.99], [6.104, 3.003, 23.989], [9.072, 7.962, 14.739], [6.365, 4.412, 16.938], [7.853, 4.296, 24.365], [0.798, 8.372, 20.394], [2.603, 4.261, 22.407], [9.574, 6.68, 19.326], [6.674, 5.027, 14.875], [4.353, 0.421, 22.877], [0.85, 7.109, 24.413], [6.104, 1.538, 22.594], [9.713, 1.78, 20.364], [2.65, 4.061, 20.214], [7.854, 1.854, 24.411], [2.447, 9.65, 20.236], [0.701, 0.326, 20.84], [4.862, 3.196, 13.486], [0.995, 5.584, 20.702], [0.853, 9.549, 24.349], [1.227, 6.988, 18.958], [7.854, 0.424, 22.877], [9.624, 1.603, 16.557], [3.053, 8.014, 19.269], [6.244, 9.562, 20.267], [2.604, 3.003, 23.987], [7.012, 3.596, 13.336], [8.992, 10.241, 13.235], [2.438, 4.562, 16.674], [1.504, 0.862, 16.646], [0.693, 8.444, 17.612], [2.649, 9.689, 15.807], [7.905, 0.465, 17.586], [6.897, 7.277, 14.8], [9.221, 5.076, 13.062], [8.102, 8.966, 18.464], [7.822, 8.185, 20.743], [6.086, 5.443, 18.747], [9.708, 0.46, 18.84], [7.352, 2.731, 15.984], [5.991, 2.954, 18.387], [0.561, 3.983, 13.961], [3.051, 3.722, 10.199], [2.92, 7.025, 16.761], [1.229, 7.763, 15.71], [5.972, 7.254, 16.846], [9.641, 4.168, 15.85], [4.639, 10.31, 15.323], [0.56, 4.333, 11.48]]}, "notes_on_the_results": {"known_limit": "Where our DFT code holds a lanthanide's 4f shell in the core, it uses pslibrary's PAW files with an added f projector. That projector was set by agreement with VASP, so a repeat in VASP isn't wholly independent. "}, "run_times": ["melt and quench of 2 cells with the learned potential PET-MAD, 64 runs (167 atoms): 2,269 to 6,037 s each on 4 vCPUs (AMD EPYC, Intel Xeon).", "r²SCAN relaxation in our DFT code, 127 runs (167 atoms): 453 to 4,989 s each on 16 vCPUs (AMD EPYC, Intel Xeon).", "HSE06 single point in our DFT code, 4 runs (167 atoms): 740 to 1,771 s each on 16 vCPUs (Intel Xeon).", "r²SCAN relaxation in our DFT code, with no result as it passed its time limit: 21,604 s on 16 vCPUs (Intel Xeon)."]}